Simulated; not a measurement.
{"formula": "LiIO3", "space_group": "P6_3", "property": "relaxed structure and ground state", "method": {"name": "revPBE+D3", "program": "dft", "in_general": "The crystal is relaxed with density functional theory in a plane-wave PAW code, using revPBE+D3, with spin. That is revPBE, a GGA functional, with the D3(BJ) correction for dispersion forces. DFT starts from a learned potential's guess (PET-MAD or PET-OMat) where that lies near the starting structure, and from the starting structure too where the guess goes far. A few collinear magnetic orders are tried wherever a moment survives, and the relaxation keeps the starting symmetry unless such an order lowers it. All this is at 0 K, for perfectly ordered crystals, without zero-point energy, spin–orbit coupling or a Hubbard U."}, "values": {"volume_Å3_per_atom": 13.04, "density_g_per_cm3": 4.63, "formation_energy_eV_per_atom": -0.945, "band_gap_eV": 3.42, "least_direct_gap_eV": 3.61, "magnetic_order": "none"}, "structure": {"cell": {"a": 5.443, "c": 5.082}, "sites": [["Li", "2a", 0, 0, 0], ["I", "2b", "1/3", "2/3", 0.068], ["O", "6c", 0.0771, 0.7376, 0.2392]], "relaxed_in": "revPBE+D3", "starting_structure": "a measured one from the Crystallography Open Database", "before_relaxation": {"space_group": "P6_3", "cell": {"a": 5.478, "c": 5.17}, "sites": [["Li", "2a", 0, 0, 0], ["I", "2b", "1/3", "2/3", 0.089], ["O", "6c", 0.094, 0.7515, 0.2542]]}}, "measured": ["Measured at an unlisted temperature: a = 5.478 Å and c = 5.170 Å (Acta Crystallographica 21, 841, 1966; COD 2310421). The relaxed volume is 3.0% smaller. In the measured cell, the relaxed fractional coordinates put every atom within 0.09 Å of its measured place."], "notes_on_the_results": {"notes": ["Relaxed LiIO₃: space group P6_3, 10 atoms in the primitive cell, 13.04 Å³ per atom, 4.63 g/cm³", "Neighbours: Li has 6 O (3 at 2.07 and 3 at 2.14 Å) [LiO₆ octahedron, angles 86 to 93°]. I has 3 O at 1.84 Å [IO₃ trigonal pyramid]. O has 1 I at 1.84 Å and 2 Li at 2.07 and 2.14 Å. The shortest Li–Li distance is 2.54 Å.", "Formation energy: −0.945 eV per atom, from bcc Li (space group Im-3m), solid I₂ (space group Cmce) and O₂ molecules.", "Magnetism: no moments survive from a start with parallel spins.", "Band gap (revPBE+D3): 3.42 eV, indirect, from a point near k = (0.08, 0, 0) to K. The least direct gap is 3.61 eV, at a point near k = (0.33, 0.33, 0.06). Here k is in the reciprocal axes of the conventional cell."]}, "run_times": {"this_calculation": ["revPBE+D3 single point, 2 runs (10 atoms): 6 s (392 k-points) and 9 s (5×5×5 k-mesh, spin-polarised) on 4 vCPUs (Intel Xeon).", "revPBE+D3 relaxation (10 atoms, 5×5×5 k-mesh, 7 steps): 19 s on 4 vCPUs (Intel Xeon).", "revPBE+D3 single point with band energies, 4 runs (10 atoms, 5×5×5 k-mesh): from 4 s (bands at 9 k-points) to 10 s (bands at 73 k-points) on 4 vCPUs (Intel Xeon), summing to 27 s.", "s-dftd3, D3 dispersion energies at several volumes (10 atoms): 1 s on 4 vCPUs (Intel Xeon).", "Together these used 4.1 vCPU-minutes."]}}